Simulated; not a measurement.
{"fragment": "SiClN(C(CH3)(NCH3))(CH3)", "formula": "SiC4H9N2Cl", "face": "NiSi(010)", "about": "Part of a network of reactions for the thermal atomic layer deposition of NiSi on itself. The slab was cut from the crystal at rev-vdW-DF2's lattice (a = 5.156, b = 3.364, c = 5.600 Å), and is 6.7 Å thick, with its lowest 40% of atoms held and Ni and Si outermost. In rev-vdW-DF2 its surface energy is 16% above that of the lowest face that was tried, (111), at chemical potentials midway between those of the film's equilibria with its two neighbouring solids. In rev-vdW-DF2's tests of this slab with Cl, CO and an adatom, a finer k-mesh than the energies' moved an energy of adsorption by up to 0.01 eV (0.9%), a wider cell (where the site was the same) by 0.05 eV (3.9%), and more held layers by 0.03 eV (2.3%), where the percentages are of those energies' mean size. Large adsorbates in the wide cell also shift the top atoms sideways, by up to 0.5 Å, which those tests don't cover. ", "method": "Plane-wave PAW DFT. rev-vdW-DF2 made the structures and vibrations, from starts that learned potentials proposed, and r²SCAN+rVV10, optB88-vdW and RPBE are single points on those structures. optB88-vdW is close kin to rev-vdW-DF2, so their agreement shows little, and RPBE has no dispersion, so it binds large fragments too weakly. A star marks what is adsorbed. Each fragment is alone in its cell on a clean face, where a film that grows is crowded and rough. Energies are electronic, with no zero-point energy unless they say so. The slab is Ni40Si40, with its lowest 32 atoms held, in a cell of 1.16 nm² by 25 Å, with a dipole correction. Its k-mesh is 2×2 shifted for structures and 3×3 shifted for energies, which are extrapolated from a Gaussian smearing of 0.2 eV. Each energy had a search for lower electronic states. rev-vdW-DF2's also tested for a magnet, and the other methods have spin only where it found one. Free molecules and solids were relaxed in rev-vdW-DF2 too, in cells and meshes of their own, and each method has one cutoff for them and the slab. Atoms count as bonded within 1.22 times the sum of their covalent radii plus 0.1 Å, and hollows of different stacking aren't told apart. Wavenumbers are with the slab held still, so by the reduced mass the stretch of a bond to one of its atoms is too low, by up to about half where that atom is much the lighter.", "search": "The learned potential PET-MAD relaxed 112 starts, which were made by docking it at random sites. It then tried 96 changes to the lowest. Another learned potential relaxed 144 more starts. DFT relaxed 5 of the proposed structures.", "known_errors": ["Against 9 binding energies of H, O and small molecules on Ru, Rh and Ir, derived from measurements, the mean absolute error was 0.33 eV (29% of the mean size) in rev-vdW-DF2, 0.49 (43%) in r²SCAN+rVV10, 0.33 (29%) in optB88-vdW and 0.29 (25%) in RPBE. In rev-vdW-DF2, all of them were too strong. RPBE's error is mostly that of NH₃ and two alkanes, which it binds too weakly or not at all. In rev-vdW-DF2, 7 differences between them of over 0.2 eV (0.61 on average) were 25% off, and 100% had the right sign. So rev-vdW-DF2 missed our pass mark (0.2 eV and 25%, with differences under 50% off and 85% right in sign). Trends between faces are barely tested. No measured case had a halogen, a precursor or a large ligand, or was on Mo or a compound.", "A random 75 early fragments were searched again, about three times as hard and from another seed. In rev-vdW-DF2 that found a state over 0.1 eV lower (3% of a mean formation energy) in 6 of them, by at most 0.8 eV. The larger ones among them had had about 50 to 65 starts on PET-MAD, where later ones have 112."], "first_starts_that_became_something_else_on_PET-MAD": {"SiN(C(CH3)(NCH3))(CH3)* + Cl*": 9, "[CH3][N]1[C]2([CH3])[N]([CH3])[Si]12[Cl]*": 8, "Me-amd* + SiCl*": 6, "cyclo[C(CH3)N(CH3)SiN(CH3)]* + Cl*": 2, "others": 4}, "formation_energy_eV": {"reaction": "4 CH4(g) + 2 NH3(g) + SiH4(g) + HCl(g) → SiClN(C(CH3)(NCH3))(CH3)* + 9 H2(g)", "rev-vdW-DF2": 0.92, "r²SCAN+rVV10": 1.12, "optB88-vdW": 0.83, "RPBE": 3.76, "range": "2.93 eV, 177% of their mean size (0.29 eV without RPBE)", "signs": "agree"}, "in_rev-vdW-DF2": {"bonded": "N to 1 Si; C to 1 Si; Si to 1 Ni and 2 Si", "bonds_to_the_slab_Å": {"N5–Si(s)": [1.79], "C6–Si(s)": [1.97], "Si16–Ni(s)": [2.3], "Si16–Si(s)": [2.36, 2.71]}, "own_bonds_Å": {"C1–N5": 1.48, "N5–C6": 1.5, "C6–C7": 1.53, "C6–N11": 1.47, "N11–C12": 1.46, "N11–Si16": 1.76, "Si16–Cl17": 2.12}, "bader_charge_e": -1.16, "bader_charges_e": {"C1": 0.29, "N5": -1.32, "C6": 0.05, "C7": 0.01, "N11": -1.39, "C12": 0.33, "Si16": 1.52, "Cl17": -0.75}, "work_function_eV": {"clean": 5.01, "with_it": 4.57}, "d_band_centre_of_the_bonded_atoms_when_clean_eV": -1.77, "largest_move_of_a_slab_atom_Å": 0.25, "poses_and_their_eV_above_it_on_the_structures_mesh": [["N to 1 Si; C to 1 Si; Si to 1 Ni and 2 Si", 0.0], ["N to 1 Si; Si to 1 Ni and 2 Si", 0.08], ["N to 1 Si; C to 1 Ni; N to 1 Ni; Si to 1 Ni and 2 Si", 0.2]], "structure_Å": "C1 0.00 0.00 2.68; H2 0.30 0.67 3.49; H3 -0.74 -0.72 3.06; H4 0.89 -0.56 2.35; N5 -0.53 0.75 1.51; C6 -1.71 1.64 1.76; C7 -2.71 0.97 2.70; H8 -3.64 1.56 2.73; H9 -2.97 -0.05 2.36; H10 -2.32 0.90 3.73; N11 -1.34 2.97 2.25; C12 -0.32 3.12 3.28; H13 0.66 2.77 2.92; H14 -0.59 2.58 4.21; H15 -0.22 4.18 3.53; Si16 -2.14 4.37 1.54; Cl17 -2.56 5.65 3.17; Si(s) -0.38 -0.12 -0.06; Si(s) -2.57 2.13 0.06; Si(s) -0.44 5.05 0.06; Ni(s) -3.85 4.01 0.04"}, "doubts": ["Some of these results are doubtful; see the notes after them."], "notes_on_the_results": {"doubts": ["In DFT 1 of its 5 starts didn't stay whole, and the lowest of those became Me-amd* + SiCl*, so this minimum may be a high and short-lived one, whose energy is no guide to how strongly the face binds it."]}, "run_times": ["a search for a fragment's poses with the learned potential PET-MAD (97 atoms): 648 s on 16 vCPUs (AMD EPYC).", "relaxations with a learned potential, and not DFT (97 atoms): 41 s on one shared H100.", "rev-vdW-DF2 relaxation of a slab, 6 runs (80 to 97 atoms): 40 to 513 s each on 16 vCPUs (AMD EPYC, Intel Xeon).", "rev-vdW-DF2 single point on a slab, with a search for lower electronic states, 4 runs (80 to 97 atoms): 38 to 567 s each on 16 vCPUs (AMD EPYC, Intel Xeon).", "r²SCAN+rVV10 single point on a slab, with a search for lower electronic states, 2 runs (80 to 97 atoms): 149 to 477 s each on 16 vCPUs (AMD EPYC, Intel Xeon).", "optB88-vdW single point on a slab, with a search for lower electronic states, 2 runs (80 to 97 atoms): 35 to 116 s each on 16 vCPUs (AMD EPYC, Intel Xeon).", "RPBE single point on a slab, with a search for lower electronic states, 2 runs (80 to 97 atoms): 28 to 93 s each on 16 vCPUs (AMD EPYC, Intel Xeon).", "rev-vdW-DF2 force constants of an adsorbate by finite differences in the DFT code, 3 runs (97 atoms): 644 to 760 s each on 16 vCPUs (AMD EPYC, Intel Xeon)."]}